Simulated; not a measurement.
{"formula": "Ba3Ca2Au4Zn2", "space_group": "P-3m1", "property": "electric field gradients and quadrupole couplings", "method": {"name": "r²SCAN", "program": "dft", "known_error": "These runs use's own PAW data, which differ from the ground state's."}, "notes": ["The gradients are for atoms at rest. Vzz is the tensor's principal value of largest size. A coupling is the size of eQVzz/h, for the isotope's tabulated quadrupole moment Q (Stone, IAEA, INDC(NDS)-0833, 2021). A site's number counts its element's sites in the structure's order.", "Spin–orbit coupling is left out, which can move the gradients at and beside Au. In our tests it moved some heavy elements' by next to nothing, and Bi's in Bi₂Se₃ by over half."], "caution": "Some of these results are doubtful; see the notes after them.", "structure": {"cell": {"a": 4.731, "c": 17.209}, "sites": [["Ba", "1a", 0, 0, 0], ["Ba", "2c", 0, 0, 0.2531], ["Ca", "2d", "1/3", "2/3", 0.435], ["Au", "2d", "1/3", "2/3", 0.1283], ["Au", "2d", "1/3", "2/3", 0.6236], ["Zn", "2d", "1/3", "2/3", 0.8726]], "relaxed_in": "r²SCAN", "starting_structure": "a calculated one from the Alexandria database"}, "values": {"sites": {"Ba1": {"Vzz_1e21_V_per_m2": -5.35, "asymmetry": 0.0, "isotope": "137Ba", "quadrupole_coupling_size_MHz": 30.6, "highest_NQR_line_MHz": 15.3}, "Ba2": {"Vzz_1e21_V_per_m2": -0.91, "asymmetry": 0.0, "isotope": "137Ba", "quadrupole_coupling_size_MHz": 5.17, "highest_NQR_line_MHz": 2.58}, "Ca": {"Vzz_1e21_V_per_m2": 1.21, "asymmetry": 0.0, "isotope": "43Ca", "quadrupole_coupling_size_MHz": 1.19, "highest_NQR_line_MHz": 0.255}, "Au1": {"Vzz_1e21_V_per_m2": 27.2, "asymmetry": 0.0, "Vzz_axis": "along c", "isotope": "197Au", "quadrupole_coupling_size_MHz": 360, "highest_NQR_line_MHz": 180}, "Au2": {"Vzz_1e21_V_per_m2": -8.17, "asymmetry": 0.0, "Vzz_axis": "along c (towards a neighbouring Ca)", "isotope": "197Au", "quadrupole_coupling_size_MHz": 108, "highest_NQR_line_MHz": 54.0}, "Zn": {"Vzz_1e21_V_per_m2": 8.0, "asymmetry": 0.0, "isotope": "67Zn", "quadrupole_coupling_size_MHz": 23.6, "highest_NQR_line_MHz": 7.08}}}, "ground_state": {"method": "r²SCAN", "program": "dft", "energy_above_hull_meV_per_atom": 61, "magnetic_order": "none"}, "notes_on_the_results": {"notes": ["By Löwdin's projections in the DFT code, Au1's d orbitals hold 9.74 electrons, and dxy + dx²−y² − (dxz + dyz)/2 − dz² is −0.01, with z along the axis of Vzz; Au2's d orbitals hold 9.70 electrons, and dxy + dx²−y² − (dxz + dyz)/2 − dz² is 0.00, with z along the axis of Vzz. These counts move charge from anions to cations, so they compare only between sites with like neighbours, and to about 0.03 electron. A positive imbalance makes Vzz more positive, but uneven p orbitals, which aren't counted, often outweigh it.", "The gradient at Au1 and Au2 is less sure than the known error says. Those of linear gold(I) were 11 to 38% too small, and those of square-planar gold(III) up to 1.9 mm/s off, most of all where the measured one is near zero.", "At Ba1, Ba2, Ca and Zn, a coarser mesh of k-points may change the gradient by up to a quarter, or by 0.04 × 10²¹ V/m² where it is small."]}, "run_times": {"this_property": ["r²SCAN single point with electric field gradients (11 atoms, 784 k-points): 2.7 min on 4 vCPUs (Intel Xeon).", "r²SCAN single point with electric field gradients on a coarser k-mesh as a check (11 atoms, 324 k-points): 43 s on 4 vCPUs (Intel Xeon).", "r²SCAN single point (11 atoms, 324 k-points): 38 s on 4 vCPUs (AMD EPYC).", "Together these used 16 vCPU-minutes."]}}